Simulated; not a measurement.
{"material": "perovskite SrHfO₃ with 1 Y for Hf and 1 Nb for Hf in 8 formula units, in the lowest arrangement found, stress-free", "wanted": "its permittivity, soft modes and gap, as a capacitor's dielectric", "series": ["perovskite SrMO₃ with 1 Y for M and 1 Nb for M in 8 formula units, in the lowest arrangement found, stress-free: M changes", "perovskite SrHfO₃ with 1 M for Hf and 1 Nb for Hf in 8 formula units, in the lowest arrangement found, stress-free: M changes", "perovskite SrHfO₃ with 1 Y for Hf and 1 M for Hf in 8 formula units, in the lowest arrangement found, stress-free: M changes", "perovskite SrHfO₃ with 1 Y for Hf in 8 formula units, made neutral, in the lowest arrangement found, stress-free: what makes it neutral changes", "perovskite AHfO₃ with 1 Y for Hf and 1 Nb for Hf in 8 formula units, in the lowest arrangement found, stress-free: A changes"], "method": "Plane-wave PAW DFT in VASP 6.6.1 (a patched build, r10), at 0 K and without spin, in a neutral periodic cell, Sr₈Hf₆YNbO₂₄. It has a cutoff of 600 eV, mostly the GW potentials, a correction for Pulay stress, and 8 k-points, moved a quarter of a step off Γ. The learned potential PET-MAD relaxed all 3 distinct arrangements of the added and missing atoms. It then searched for distortions from 40 shaken starts, and PBEsol relaxed its lowest 3 minima and went on from the lowest. As the cell repeats, its added Nb and Y atoms form endless rows of sites under 4 Å apart. Each functional relaxed the atoms and the lattice itself, and went on downhill wherever a vibration at Γ was unstable, alone or with a strain, whose stiffness was taken from the learned potential. So only distortions with this cell's period were tried. Force constants are by central differences: along all 117 directions in PBEsol, and along the soft and polar ones (20 in r²SCAN+rVV10 and 21 in the LDA) in the others, with PBEsol's between the rest. Optical permittivities and Born charges are by perturbation theory, which VASP doesn't have for meta-GGAs. So each permittivity that is labelled r²SCAN+rVV10 has that functional's structure and forces, but PBEsol's optical part and Born charges on that structure. For fields of 1 MV/cm, the atoms are relaxed at fixed strain under the field's forces on their zero-field Born charges, with the symmetry that the field leaves. Gaps are on a finer mesh through Γ. A hybrid's is for the r²SCAN+rVV10 structure, as PBEsol's gap there plus the hybrid's change from it on a coarse mesh. The dielectric-dependent hybrid is PBE0 with its share of exact exchange set to 1 over PBEsol's mean optical permittivity there.", "definitions": "Permittivities are relative and at fixed strain, for one domain with classical ions at 0 K, and have no part from moving walls, hopping defects or carriers. a, b and c are the conventional axes of the ideal perovskite structure, as this cell deforms them. Where it shears them, values along a, b and c are along the three perpendicular directions that lie nearest to them. A mean is a third of the trace. A numerical range is for every force constant being 0.1 eV/Å² stiffer or softer, and a permittivity is given as over a value where a direction that carries a dipole is too flat to resolve. The permittivity between two fields is the change in electric displacement over the change in field, each applied to the relaxed cell. An axis's soft mode is the lowest transverse vibration that gives at least a tenth of the ions' permittivity along it, or else the one that gives most. Where several give about a tenth, a slight change in the forces can change which that is. A negative frequency is an imaginary one. A polar distortion is one that allows a polarisation which the ions on their ideal sites wouldn't, and may be only a dopant's off-centring. Shifts are from the nearest ideal sites, less the anions' mean shift. Their polarisation has no part from the electrons, and includes that of the atoms that move around a dopant or vacancy, which isn't ferroelectricity. Space groups hold within 0.012 Å, and coordinations are Hoppe's effective ones. A cell's framework is the bonds of the cations on Hf's sites, up to 1.3 times each one's mean length. The cell counts as its phase while it keeps most of the ideal framework's bonds, gains few others, and keeps roughly its shape, so it may be tilted, distorted, or rebuilt around a dopant.", "known_errors": ["Against measurements, where the first method is judged by marks that were set beforehand. In these checks alone, a cell with any polar distortion counts as having a 1/ε of 0, since none of the measured crystals is ferroelectric.", "1/ε of zirconates, hafnates, scandates and like perovskites at room temperature, in r²SCAN+rVV10, PBEsol and the LDA: 22 values are off by a mean 10%, 13% and 11%, or with signs −2.5%, −8% and −2.3% (mark 20%). That passes.", "1/ε between undoped oxides or their axes, in r²SCAN+rVV10, PBEsol and the LDA: 20 changes are off by 23%, 24% and 26% of their mean size (mark 50%); the sign is right in 20, 20 and 20 of 20 (mark 80%). That passes. Scored again afterwards, with each polar cell's own permittivity: 20 changes are off by 24%, 26% and 26% of their mean size; the sign is right in 20, 19 and 20 of 20.", "1/ε with doping or alloying, in rutile, perovskites and MgO, where Al in rutile has only a sign, in r²SCAN+rVV10, PBEsol and the LDA: 7 changes are off by 132%, 122% and 136% of their mean size (mark 50%); the sign is right in 8, 5 and 7 of 10 (mark 80%). That misses. Scored again afterwards, with each polar cell's own permittivity: 7 changes are off by 62%, 72% and 63% of their mean size; the sign is right in 8, 6 and 7 of 10.", "The permittivity in a field has no check against measurements for such oxides.", "Undoped oxides' soft modes at room temperature, in r²SCAN+rVV10, PBEsol and the LDA: 11 values are off by a mean 17%, 27% and 15%, or with signs −14%, −27% and −9% (mark 15%). That misses.", "Undoped oxides' lattice constants at room temperature, in r²SCAN+rVV10, PBEsol and the LDA: 12 values are off by a mean 0.2%, 0.3% and 1.2%, or with signs −0.2%, −0.3% and −1.2% (mark 0.5%). That passes.", "Undoped oxides' optical permittivity, which for the first method is PBEsol's on its structure, in r²SCAN+rVV10, PBEsol and the LDA: 7 values are off by a mean 15%, 16% and 15%, or with signs 15%, 16% and 15% (mark 10%). That misses.", "Undoped oxides' gaps, mostly optical ones, in HSE06, the dielectric-dependent hybrid, r²SCAN+rVV10, PBEsol and the LDA: 18 values are off by a mean 8%, 6%, 29%, 42% and 40%, or with signs −2.6%, 3.0%, −29%, −42% and −40% (mark 10%); 11 changes are off by 38%, 20%, 38%, 48% and 43% of their mean size (mark 50%); the sign is right in 10, 11, 10, 9 and 10 of 11 (mark 80%). That passes.", "A ferroelectric cell's permittivity is that of one frozen domain. So a dopant or strain that makes it more polar can lower it here, and yet raise it at room temperature, by bringing the Curie point nearer. No such permittivity has a check against measurements.", "A finer k-mesh moved a soft mode's force constant by up to 0.1 eV/Å² in rutile, anatase and SrTiO₃, which is about 3% of a permittivity of 100, and 30% of one of 1,000. Equivalent axes can differ by as much. Four cases were repeated whole on finer meshes, which moved their gaps by under 1%.", "In the first 63 repeats in Quantum ESPRESSO, with other potentials, PBEsol's 1/ε differed by a median 3%. Soft crystals differed more: KTaO₃'s permittivity was about 330 here and 2,500 there, and BaO's 109 and 75.", "A doped cell is one arrangement, and not an average over them. So the arrangement, and the cell's shape, can decide the sign of a change, and of a trend with the share.", "The learned potential slightly favours polar forms. Of the first 135 cells that were searched again from another seed, two ended lower, by 1 and 4 meV per formula unit. "], "static_permittivity_along_a_b_c": {"r²SCAN+rVV10": [41.8, 29.5, 45.3], "PBEsol": [46.5, 31.7, 51.9], "LDA": [37.8, 29.3, 42.5]}, "mean_static_permittivity": {"r²SCAN+rVV10": 38.9, "PBEsol": 43.4, "LDA": 36.5}, "principal_static_permittivities": {"r²SCAN+rVV10": [29.0, 39.0, 48.5], "PBEsol": [31.4, 43.5, 55.3], "LDA": [29.0, 36.2, 44.3]}, "optical_permittivity_along_a_b_c": {"PBEsol on the r²SCAN+rVV10 structure": [4.54, 4.5, 4.51], "PBEsol": [4.55, 4.51, 4.51], "LDA": [4.57, 4.53, 4.53]}, "along c (the most polarisable axis in PBEsol)": {"static_permittivity's_numerical_range": {"r²SCAN+rVV10": [43.2, 47.8], "PBEsol": [49.0, 55.5], "LDA": [40.6, 44.8]}, "permittivity_between_fields_of_±1_MV_per_cm": {"r²SCAN+rVV10": 44.2, "PBEsol": 49.7, "LDA": 41.7}, "polarisation_gained_in_each_field_uC_per_cm2": {"r²SCAN+rVV10": [3.82, 3.82], "PBEsol": [4.31, 4.31], "LDA": [3.6, 3.6]}, "energy_stored_in_each_field_J_per_cm3": {"r²SCAN+rVV10": [1.9, 1.9], "PBEsol": [2.11, 2.11], "LDA": [1.78, 1.78]}}, "soft_mode_along_a_b_c_per_cm": {"r²SCAN+rVV10": [86, 141, 86], "PBEsol": [80, 138, 76], "LDA": [87, 147, 89]}, "its_share_of_the_ions'_permittivity": {"r²SCAN+rVV10": [0.19, 0.13, 0.12], "PBEsol": [0.22, 0.15, 0.1], "LDA": [0.15, 0.13, 0.14]}, "the_cell's_lowest_and_highest_optical_vibration_per_cm": {"PBEsol": [60, 801]}, "gap_eV": {"r²SCAN+rVV10": 3.36, "PBEsol": 2.91, "LDA": 2.88, "HSE06": 4.46, "dielectric-dependent hybrid": 4.95}, "dielectric-dependent_hybrid's_share_of_exact_exchange": 0.221, "space_group": {"r²SCAN+rVV10": "P-1", "PBEsol": "P-1", "LDA": "P-1"}, "a_b_c_A": {"r²SCAN+rVV10": [4.089, 4.09, 4.081], "PBEsol": [4.084, 4.086, 4.074], "LDA": [4.05, 4.051, 4.038]}, "angles_deg": {"r²SCAN+rVV10": [90.0, 90.0, 89.7], "PBEsol": [90.0, 90.1, 89.5], "LDA": [90.0, 90.1, 89.5]}, "volume_per_formula_unit_A3": {"r²SCAN+rVV10": 68.26, "PBEsol": 67.97, "LDA": 66.24}, "mean_polar_shift_of_Hf_along_a_b_c_A": {"r²SCAN+rVV10": [0.0, 0.0, 0.0], "PBEsol": [0.0, 0.0, 0.0], "LDA": [0.0, 0.0, 0.0]}, "mean_angle_at_the_anions_that_join_octahedra_deg": {"r²SCAN+rVV10": 156.5, "PBEsol": 155.5, "LDA": 154.7}, "what_explains_them_in_r²SCAN+rVV10": {"by_element": {"Sr": {"mean_bond_A": 2.674, "shortest_bond_A": 2.435, "coordination": 7.9, "largest_shift_A": 0.2, "mean_PBEsol_born_charge_along_a_b_c_e": [2.54, 2.53, 2.46]}, "Hf": {"mean_bond_A": 2.081, "shortest_bond_A": 2.031, "coordination": 6.0, "largest_shift_A": 0.0, "mean_PBEsol_born_charge_along_a_b_c_e": [5.78, 5.69, 5.78]}, "Nb": {"mean_bond_A": 1.998, "shortest_bond_A": 1.946, "coordination": 5.9, "largest_shift_A": 0.0, "mean_PBEsol_born_charge_along_a_b_c_e": [7.14, 6.6, 7.16]}, "Y": {"mean_bond_A": 2.205, "shortest_bond_A": 2.186, "coordination": 6.0, "largest_shift_A": 0.0, "mean_PBEsol_born_charge_along_a_b_c_e": [4.28, 4.63, 4.32]}, "O": {"largest_shift_A": 0.54, "mean_PBEsol_born_charge_along_a_b_c_e": [-2.77, -2.73, -2.74]}}, "framework's_bonds": {"ideal": 48, "lost": 0, "new": 0}, "valence_edge": {"over_the_mean_potential_at_the_oxygen_cores_eV": 121.78, "elements'_shares": {"O": 0.85, "Y": 0.1}}, "conduction_edge": {"over_the_mean_potential_at_the_oxygen_cores_eV": 125.14, "elements'_shares": {"Nb": 0.6, "Hf": 0.24, "O": 0.12}}}, "changes": {"from": "perovskite SrHfO₃, stress-free", "1000 over the mean static permittivity": {"r²SCAN+rVV10": -10.7, "PBEsol": -10.3, "LDA": -8.6, "methods_agree_on_the_sign": "yes"}, "the permittivity between fields of ±1 MV/cm along the most polarisable axis": {"r²SCAN+rVV10": 16.1, "PBEsol": 18.3, "LDA": 12.5, "methods_agree_on_the_sign": "yes"}, "the gap, in eV": {"r²SCAN+rVV10": -1.42, "PBEsol": -1.27, "LDA": -1.26, "HSE06": -1.4, "dielectric-dependent hybrid": -1.44, "methods_agree_on_the_sign": "yes"}}, "r²SCAN+rVV10_structure": {"cell_A": [[8.179, 0.022, -0.003], [0.022, 8.18, 0.003], [-0.003, 0.003, 8.163]], "fractional_positions": {"Sr": "0.0144 0.0122 0.0017; 0.9821 0.9905 0.4992; 0.0108 0.5221 0.0006; 0.9874 0.4859 0.4973; 0.5126 0.0141 0.0027; 0.4892 0.9779 0.4994; 0.5179 0.5095 0.0008; 0.4856 0.4878 0.4983", "Hf": "0.2500 0.2500 0.2500; 0.2500 0.7500 0.2500; 0.7500 0.2500 0.2500; 0.7500 0.2500 0.7500; 0.7500 0.7500 0.2500; 0.7500 0.7500 0.7500", "Nb": "0.2500 0.2500 0.7500", "Y": "0.2500 0.7500 0.7500", "O": "0.2169 0.2841 0.9940; 0.0008 0.2179 0.2789; 0.2808 0.0024 0.2054; 0.2831 0.2159 0.5060; 0.0058 0.2125 0.7238; 0.2875 0.0188 0.7930; 0.2835 0.6939 0.0099; 0.9989 0.7793 0.2068; 0.2192 0.4976 0.2946; 0.2165 0.8061 0.4901; 0.9901 0.7900 0.7989; 0.2125 0.4812 0.7070; 0.7696 0.2102 0.9994; 0.4992 0.2821 0.2211; 0.7185 0.0006 0.2839; 0.7304 0.2898 0.5006; 0.4942 0.2875 0.7762; 0.7124 0.0024 0.7158; 0.6997 0.7724 0.0010; 0.5011 0.7207 0.2932; 0.7815 0.4994 0.2161; 0.8003 0.7276 0.4990; 0.5099 0.7100 0.7011; 0.7876 0.4976 0.7842"}}, "run_times": ["a search with the learned potential PET-MAD (40 atoms): 262 s on 16 vCPUs (AMD EPYC).", "PBEsol relaxation in VASP, 4 runs (40 atoms): 218 to 460 s each on 32 vCPUs (AMD EPYC, Intel Xeon).", "PBEsol forces on displaced atoms in VASP, 8 runs (40 atoms): 1,139 to 1,937 s each on 32 vCPUs (AMD EPYC, Intel Xeon).", "r²SCAN+rVV10 relaxation in VASP (40 atoms): 935 s on 32 vCPUs (AMD EPYC).", "PBEsol permittivity and Born charges by perturbation theory in VASP, 2 runs (40 atoms): 1,271 to 1,886 s each on 32 vCPUs (AMD EPYC, Intel Xeon).", "r²SCAN+rVV10 forces on displaced atoms in VASP, 6 runs (40 atoms): 691 to 1,373 s each on 32 vCPUs (AMD EPYC).", "r²SCAN+rVV10 relaxation under constant forces in VASP, 2 runs (40 atoms): 873 to 2,011 s each on 32 vCPUs (AMD EPYC, Intel Xeon).", "r²SCAN+rVV10 levels on a fine mesh in VASP (40 atoms): 635 s on 32 vCPUs (Intel Xeon).", "PBEsol relaxation under constant forces in VASP (40 atoms): 393 s on 32 vCPUs (AMD EPYC).", "PBEsol levels on a fine mesh in VASP, 2 runs (40 atoms): 547 to 758 s each on 32 vCPUs (AMD EPYC).", "LDA relaxation in VASP (40 atoms): 529 s on 32 vCPUs (AMD EPYC).", "LDA forces on displaced atoms in VASP, 3 runs (40 atoms): 349 to 1,213 s each on 32 vCPUs (AMD EPYC, Intel Xeon).", "LDA permittivity and Born charges by perturbation theory in VASP (40 atoms): 1,522 s on 32 vCPUs (AMD EPYC).", "LDA relaxation under constant forces in VASP (40 atoms): 236 s on 32 vCPUs (Intel Xeon).", "LDA levels on a fine mesh in VASP (40 atoms): 651 s on 32 vCPUs (AMD EPYC).", "HSE06 single point in VASP (40 atoms): 1,597 s on 32 vCPUs (Intel Xeon).", "dielectric-dependent hybrid single point in VASP (40 atoms): 997 s on 32 vCPUs (AMD EPYC)."]}